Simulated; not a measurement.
{"formula": "La2U2O7", "space_group": "Fd-3m", "property": "refractive index and optical absorption", "method": {"name": "r²SCAN+U by independent particles, moved to HSE06's gap, without excitons, local fields, phonons or spin–orbit coupling", "program": "dft", "known_error": "In our test on PbTe, whose gap spin–orbit coupling nearly closes, this method falsely made it a solar cell of 28% efficiency."}, "notes": ["Spin–orbit coupling, which is left out, splits a partly filled f shell, and may change the gap and this spectrum markedly.", "The onsets share the error of HSE06's gap. We have no test on such magnets, and in our tests on four magnetic dioxides of actinides HSE06 missed the measured gap by 0.3 eV on average.", "The remaining notes are on the crystal's structure and ground state.", "The ground state's moments on uranium are the spins alone, without the orbital moments that spin–orbit coupling brings. The real moments on uranium, and their order, may be quite different, or they may vanish.", "In our tests on UO₂, CeO₂ and CeF₃, the gap in r²SCAN+U was about 1 to 3 eV too narrow (against the measured gaps in Chen and Kaltsoyannis, J. Phys. Chem. C 126, 11426, 2022; Lukens et al., Chemical Science, 2023; and Itoh et al., Journal of Luminescence, 2009).", "With spin–orbit coupling a gap in r²SCAN+U is usually too narrow, so it needn't be nearer the real one than the gap without.", "r²SCAN+U can choose the wrong magnetic order, or give one to a crystal that really has none."], "caution": "Some of these results are doubtful; see the notes after them.", "structure": {"origin_choice": 2, "cell": {"a": 11.218}, "sites": [["La", "16c", 0, 0, 0], ["U", "16d", 0.5, 0.5, 0.5], ["O", "8a", 0.125, 0.125, 0.125], ["O", "48f", 0.4051, 0.125, 0.125]], "relaxed_in": "r²SCAN+U (U = 1 eV on uranium)", "starting_structure": "a calculated one from the Alexandria database"}, "values": {"refractive_index_at_long_wavelengths": 2.21, "electronic_permittivity": 4.9, "refractive_index_at_589_nm": 2.0, "abbe_number": null, "onset_of_direct_absorption_at_1_per_μm_eV": 1.04, "onset_above_band_gap_eV": 0.11, "onset_of_direct_absorption_at_10_per_μm_eV": 5.25, "direct_absorption_at_589_nm_per_μm": 5.7, "efficiency_of_an_ideal_solar_cell_0.5_μm_thick_by_direct_absorption_percent": 25.1}, "ground_state": {"method": "r²SCAN+U", "program": "dft", "energy_above_hull_meV_per_atom": 10, "magnetic_order": "ferromagnetic"}, "notes_on_the_results": {"notes": ["Spin–orbit coupling takes much of r²SCAN+U's gap, so this spectrum, which lacks it, may be far from the real one.", "Every transition is moved up by 0.65 eV, which makes the least direct gap 0.93 eV, as in HSE06. That is also its band gap.", "The transition across r²SCAN+U's least direct gap, at Γ, is forbidden or nearly so: its Kane energy 2|p|²/m is under 0.01 eV. No transition at that point up to 3.0 eV higher has a mean Kane energy of 1 eV.", "Some polarisation reaches 1 per μm at 1.00 eV, and at 1.53 eV all of them do, a spread of 0.54 eV.", "Up to 8 eV, the mean ε₂, smoothed by 0.1 eV, has peaks of 1.4 at 1.9 eV, 0.94 at 3.0 eV, 0.56 at 4.0 eV and 4.7 at 6.6 eV.", "Light of 589 nm lies above the direct gap, so the index there is the real part of a complex one, which we haven't tested and which can change fast with the wavelength. The mean index doesn't rise from 656 nm to 486, where it is 2.15 and 2.14, so it has no Abbe number.", "Sunlight (AM1.5G) offers 51.8 mA/cm² above the band gap of 0.93 eV, of which a film 500 nm thick on a mirror, with no reflection at its front, absorbs 42.8. With only the radiative loss of a perfect absorber with that gap, a film's efficiency would be 25.1%. That is as uncertain as the absorption near the edge.", "The shift exceeds the gap that it corrects, so the strength of the absorption near the edge is uncertain. Where that absorption is strong, the index is uncertain too, even at long wavelengths. In a magnet one shift for all transitions is crude, and those within an ion's own shell, which colour many such crystals, are missing. Its magnetic order, with its orbitals, has less symmetry than the given structure, and so adds to any difference between polarisations. Domains, or warmth, would average that part out. With uranium, spin–orbit coupling could lower the edge by anything from almost nothing to about 1.2 eV, and no value from this spectrum is corrected for that. If p, d or f levels of uranium form a band edge, spin–orbit coupling mixes them, which can brighten a weak or forbidden transition, though not one that parity forbids, and can shrink the spread between polarisations. r²SCAN+U misplaces the f levels of La and uranium, so the transitions from or to them are unreliable.", "The order of its spins splits polarisations that the given structure makes alike, so the spread of the onsets is unsure, and the birefringence may owe something to that order.", "The remaining notes are on the crystal's structure and ground state.", "The gap depends on the magnetic order: on the k-points of the final runs in r²SCAN+U, an order with opposed spins at +2.7 meV per U has a gap about 0.3 eV wider than the given order's.", "A distortion to a lower symmetry shifts atoms by up to 0.03 Å, which is averaged out in the structure that is given."]}, "run_times": {"this_property": ["HSE06 single point with band energies, 3 runs (22 atoms, 3×3×3 k-mesh, spin-polarised): from 8.0 min to 20 min (both of those: bands at 4 k-points) on 16 vCPUs (Intel Xeon), summing to 45 min.", "PBEsol+U single point, 2 runs (22 atoms, 2×2×2 k-mesh, spin-polarised): 30 to 36 s each on 4 vCPUs (Intel Xeon).", "PBEsol+U search for the lowest filling of the orbitals (22 atoms, 2×2×2 k-mesh, spin-polarised, light settings): 12 min on 4 vCPUs (Intel Xeon).", "r²SCAN+U single point with independent-particle optics, 2 runs (22 atoms, 5×5×5 k-mesh, spin-polarised): 2.5 min (1 k-point for the optics, 122 empty bands) and 10 min (169 empty bands, k·p interpolation between the k-points) on 16 vCPUs.", "Together these used 16 vCPU-hours."]}}